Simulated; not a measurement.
{"formula": "MgInF5", "space_group": "C2/c", "property": "Seebeck coefficient against doping and temperature", "of": {"carriers": "holes"}, "method": {"name": "Boltzmann equation at a constant relaxation time, on r²SCAN's bands with spin–orbit coupling", "program": "The DFT code and BoltzTraP2 26.3.1", "known_error": "In our only tests with gaps over 1 eV in r²SCAN, on three oxides and TiCoSb, whose gaps reach 2.2 eV, it fell short of all 14 measured coefficients, typically by a third."}, "notes": ["BoltzTraP2 interpolated the bands from 125 k-points that symmetry leaves distinct, and misses further points near the edges by about 1 meV.", "Each mass is that of one parabolic band with as many holes and the same conductivity or Seebeck coefficient.", "The values without an axis are for grains of all orientations side by side. In so low a symmetry the axes are the conductivity's principal ones, which are found anew at each doping and temperature.", "While one sign of carrier conducts, the coefficient depends on how the relaxation time changes with energy, and not on its length. The second set of values has scattering in proportion to the density of states, which in doped crystals missed measurements by more, nearly always falling short, and sometimes had the wrong sign.", "Doping only moves the Fermi level in the static crystal's bands, which is crude at 10²¹ per cm³. Phonon drag and polarons are left out, and whether the crystal can be so doped or so heated isn't calculated.", "The remaining notes are on the crystal's structure and ground state.", "The gap of a halide in r²SCAN is typically 25 to 35% too narrow, by our tests."], "caution": "Some of these results are doubtful; see the notes after them.", "structure": {"cell": {"a": 8.659, "b": 6.379, "c": 7.274, "beta": 114.39}, "sites": [["Mg", "4a", 0, 0, 0], ["In", "4e", 0, 0.4472, 0.25], ["F", "4e", 0, 0.1085, 0.25], ["F", "8f", 0.0168, 0.3102, 0.9618], ["F", "8f", 0.2452, 0.0404, 0.6316]], "relaxed_in": "r²SCAN", "starting_structure": "a calculated one from the Alexandria database"}, "values": {"net_doping_per_cm3": [1e+18, 1e+19, 1e+20, 1e+21], "seebeck_coefficient_microvolt_per_K": {"300 K": [764, 565, 369, 182], "600 K": [845, 646, 448, 252], "900 K": [891, 692, 494, 297]}, "seebeck_coefficient_with_scattering_by_density_of_states_microvolt_per_K": {"300 K": [671, 473, 278, 109], "600 K": [783, 585, 387, 195], "900 K": [841, 642, 444, 248]}, "seebeck_coefficient_by_axis_microvolt_per_K": {"best conducting": {"300 K": [771, 572, 376, 188], "600 K": [844, 646, 448, 251], "900 K": [886, 687, 489, 291]}, "second": {"300 K": [747, 549, 353, 169], "600 K": [841, 643, 445, 251], "900 K": [893, 695, 497, 300]}, "third": {"300 K": [762, 563, 366, 175], "600 K": [854, 656, 458, 264], "900 K": [913, 715, 516, 321]}}, "conductivity_over_relaxation_time_1e18_per_ohm_m_s": {"300 K": [0.0044, 0.044, 0.43, 3.8], "600 K": [0.0026, 0.026, 0.25, 2.4], "900 K": [0.0017, 0.017, 0.17, 1.7]}, "conductivity_over_relaxation_time_by_axis_1e18_per_ohm_m_s": {"best conducting": {"300 K": [0.0082, 0.082, 0.81, 7.4], "600 K": [0.005, 0.05, 0.49, 4.7], "900 K": [0.0033, 0.033, 0.33, 3.2]}, "second": {"300 K": [0.0035, 0.034, 0.34, 2.8], "600 K": [0.0019, 0.019, 0.18, 1.7], "900 K": [0.0013, 0.013, 0.13, 1.2]}, "third": {"300 K": [0.0014, 0.014, 0.14, 1.2], "600 K": [0.00085, 0.0085, 0.084, 0.79], "900 K": [0.00062, 0.0062, 0.062, 0.6]}}, "fermi_level_below_the_valence_band_top_eV": {"300 K": [-0.16, -0.1, -0.04, 0.02], "600 K": [-0.4, -0.28, -0.16, -0.04], "900 K": [-0.66, -0.48, -0.3, -0.12]}, "conductivity_mass_in_electron_masses": {"300 K": [6.4, 6.4, 6.5, 7.4], "600 K": [11, 11, 11, 12], "900 K": [16, 16, 16, 17]}, "seebeck_mass_in_electron_masses": {"300 K": [8.1, 8.1, 8.1, 8.2], "600 K": [7.6, 7.6, 7.6, 7.5], "900 K": [7.2, 7.2, 7.2, 7.1]}, "highest_power_factor_over_relaxation_time_1e10_W_per_m_K2_s": {"300 K": 13, "600 K": 15, "900 K": 15}, "doping_at_that_power_factor_per_cm3": {"300 K": 1e+21, "600 K": 1e+21, "900 K": 1e+21}, "seebeck_coefficient_at_that_power_factor_microvolt_per_K": {"300 K": 182, "600 K": 252, "900 K": 297}, "gap_of_these_bands_eV": 5.6}, "ground_state": {"method": "r²SCAN", "program": "dft", "energy_above_hull_meV_per_atom": 21, "magnetic_order": "none"}, "notes_on_the_results": {"notes": ["The holes are so heavy that they may hop rather than move in bands, which the calculation assumes.", "The bands have a gap of 5.60 eV, against a gap of 5.60 eV without spin–orbit coupling.", "Within 0.3 eV of their top, the valence bands have maxima at Γ (one valley), at the zone-boundary point k = (0.5, 0.5, 0) (2 valleys, 0.03 eV lower), at a point near k = (0.29, 0.15, 0.02) (2 valleys, 0.10 eV lower), at the zone-boundary point k = (0, 0, 0.5) (one valley, 0.15 eV lower) and further off at other points. Here k is in the reciprocal axes of the conventional cell. Valleys with a barrier of under 15 meV between them count as one.", "The highest power factor is sought among the dopings of 10¹⁷ to 10²¹ per cm³ that give the coefficient the carriers' own sign, and leave the Fermi level within 0.5 eV of the gap. At 300, 600 and 900 K it is still rising at one of those limits."]}, "run_times": {"this_property": ["r²SCAN+SOC single point with band energies, 3 runs (14 atoms, 60 k-points): from 10 s (bands at 5 k-points) to 26 s (bands at 72 k-points) on 16 vCPUs (Intel Xeon), summing to 57 s.", "BoltzTraP2, band interpolation and Boltzmann transport (14 atoms, 17 bands, 125 irreducible k-points): 8 s on 4 vCPUs (Intel Xeon).", "BoltzTraP2, band interpolation and search for valleys (14 atoms, 17 bands, 125 irreducible k-points): 3 s on 4 vCPUs (Intel Xeon).", "Together these used 16 vCPU-minutes."]}}